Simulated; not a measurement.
{"material": "AlN with B on 16.7% of the cation sites, with the dopants confined to every second basal plane, stress-free", "wanted": "its permittivity, stiffness and piezoelectric constants", "series": ["AlN with 8 B on cation sites, in a cell of 48 formula units, stress-free: the dopants' arrangement changes", "AlN with 8 X on cation sites, in a cell of 48 formula units, with the dopants confined to every second basal plane, stress-free: the element X changes", "AlN with n B on cation sites, in a cell of 48 formula units, with the dopants confined to every second basal plane, stress-free: the number n changes"], "method": "Plane-wave PAW DFT in our DFT code, at 0 K, in a neutral periodic cell of 48 formula units, Al40B8N48, with a smooth cutoff centred at 570 eV (510 in HSE06). Structures were searched with the learned potential PET-MAD, and relaxed on the forces of r²SCAN+rVV10. The cell's a and c are relaxed, and it keeps its hexagonal shape. Values in r²SCAN, PBEsol, LDA and HSE06 are each relaxed again in that functional, on its own lattice. Gaps are between the last filled and the first empty level on four k-points that include Γ, after a search for lower electronic states. Optical permittivities and Born charges are by perturbation theory, on k-points that our DFT code refines. The ions' harmonic response, the stiffness and the Berry phases are by finite differences on the k-point (¼, ¼, ¼), and in HSE06 on those four points.", "definitions": "Permittivities are relative and at fixed strain, stiffnesses are at fixed field, and piezoelectric constants are the proper ones. All are those of one domain, with no part from moving walls, hopping defects or a change of phase. Axis 3 is c, from a cation to the anion that it bonds along c, and the tensors are averaged about it. d33f = e33/C33 and e31f = e31 − e33·C13/C33 are a clamped film's, kt² = e33²/(e33² + ε₀·ε33·C33), and the sound speed is the longitudinal one at open circuit. The effective polar frequency is that at which one vibration with all the Born charges' strength would give the ions' part of the permittivity. The shifts are means along axis 3, for a field or a strain along it, and linearity is tested only there. Coordinations are Hoppe's effective ones.", "known_errors": ["Mean errors of r²SCAN+rVV10 against measurements at room temperature, with marks that were set beforehand: undoped wurtzites' stiffness, 5% on 15 values (mark 10%); undoped wurtzites' piezoelectric constants, 17% on 6 values (mark 20%); undoped wurtzites' static permittivity, 8% on 5 values (mark 15%); AlScN's stiffness, 5% on 14 values (mark 10%) and 8% on 6 changes with doping (mark 50%); AlScN's piezoelectric constants e, 10% on 11 values (mark 20%) and 22% on 2 changes with doping (mark 50%); AlScN's piezoelectric constants d, 13% on 7 values (mark 30%); d33 in wurtzite alloys other than AlScN, 57% on 4 values (mark 30%), which misses; their gain in d33, 37% on 6 changes with doping (mark 50%); AlN alloys' coupling, 36% on 7 values (mark 30%) and 65% on 2 changes with doping (mark 50%), which misses; AlN alloys' sound speed, 6% on 5 values (mark 7%) and 20% on 3 changes with doping (mark 50%); AlN alloys' static permittivity, 19% on 8 values (mark 20%); wurtzites' optical permittivity, 12% on 11 values (mark 10%) and 37% on 5 changes with doping (mark 50%), which misses.", "For AlN and its alloys alone, the sizes were off by these amounts: static permittivity −35 to +15% (9 values); constants e −13 to +24% (14 values); constants d −22 to +28% (9 values); coupling −4 to +94% (7 values); stiffness −16 to +14% (19 values); optical permittivity −6 to −3% (3 values).", "Most alloys' measured values are films' or resonators', and laboratories differ by up to about half, so that error may not all be the method's. Strained films, GaN's piezoelectric constants and hosts other than AlN, GaN and ZnO weren't checked against measurements.", "Against denser k-meshes, in three alloys, the semilocal permittivities, stiffnesses and e33 moved by 0.2% at most, and the shears' e by under 2%.", "In 8 polar cells VASP, along our DFT code's patterns of shifts, differed on average by 12.6% in the ions' part of ε33, 1.2% in e33 and 0.3% in C33.", "In 12 nitride alloys, the standard deviation between two or three quasi-random arrangements was 0 to 8% in e33, 1 to 12% in d33f and 0 to 5% in ε33."], "phases": {"wurtzite": {"static_permittivity_33": {"r²SCAN+rVV10": 9.55, "r²SCAN": 9.56, "PBEsol": 10.18, "LDA": 9.91, "HSE06": 9.46}, "static_permittivity_11": {"r²SCAN+rVV10": 8.98, "r²SCAN": 9.02, "PBEsol": 9.43, "LDA": 9.25, "HSE06": 8.73}, "optical_permittivity_33": {"r²SCAN+rVV10": 4.48, "r²SCAN": 4.47, "PBEsol": 4.88, "LDA": 4.79, "HSE06": 4.4}, "optical_permittivity_11": {"r²SCAN+rVV10": 4.36, "r²SCAN": 4.34, "PBEsol": 4.73, "LDA": 4.64, "HSE06": 4.27}, "e33_C_per_m2": {"r²SCAN+rVV10": 1.54, "r²SCAN": 1.5, "PBEsol": 1.64, "LDA": 1.7, "HSE06": 1.59}, "e31_C_per_m2": {"r²SCAN+rVV10": -0.44, "r²SCAN": -0.42, "PBEsol": -0.47, "LDA": -0.48, "HSE06": -0.46}, "e15_C_per_m2": {"r²SCAN+rVV10": -0.2, "r²SCAN": -0.17, "PBEsol": -0.28, "LDA": -0.3, "HSE06": -0.24}, "d33_pm_per_V": {"r²SCAN+rVV10": 4.8, "r²SCAN": 4.6, "PBEsol": 5.6, "LDA": 5.5, "HSE06": 5.0}, "d31_pm_per_V": {"r²SCAN+rVV10": -1.9, "r²SCAN": -1.8, "PBEsol": -2.2, "LDA": -2.2, "HSE06": -2.0}, "d15_pm_per_V": {"r²SCAN+rVV10": -1.5, "r²SCAN": -1.4, "PBEsol": -2.4, "LDA": -2.4, "HSE06": -1.9}, "d33f_pm_per_V": {"r²SCAN+rVV10": 3.75, "r²SCAN": 3.66, "PBEsol": 4.29, "LDA": 4.24, "HSE06": 3.87}, "e31f_C_per_m2": {"r²SCAN+rVV10": -0.87, "r²SCAN": -0.84, "PBEsol": -0.96, "LDA": -0.98, "HSE06": -0.92}, "thickness_coupling_kt2_percent": {"r²SCAN+rVV10": 6.4, "r²SCAN": 6.1, "PBEsol": 7.3, "LDA": 7.6, "HSE06": 6.8}, "C33_GPa": {"r²SCAN+rVV10": 411, "r²SCAN": 410, "PBEsol": 383, "LDA": 401, "HSE06": 410}, "C11_GPa": {"r²SCAN+rVV10": 399, "r²SCAN": 398, "PBEsol": 369, "LDA": 385, "HSE06": 400}, "C12_GPa": {"r²SCAN+rVV10": 136, "r²SCAN": 134, "PBEsol": 130, "LDA": 134, "HSE06": 137}, "C13_GPa": {"r²SCAN+rVV10": 115, "r²SCAN": 113, "PBEsol": 114, "LDA": 120, "HSE06": 118}, "C44_GPa": {"r²SCAN+rVV10": 129, "r²SCAN": 129, "PBEsol": 118, "LDA": 123, "HSE06": 129}, "sound_speed_along_c_km_per_s": {"r²SCAN+rVV10": 11.57, "r²SCAN": 11.55, "PBEsol": 11.24, "LDA": 11.4, "HSE06": 11.56}, "gap_eV": {"r²SCAN+rVV10": 4.17, "r²SCAN": 4.18, "PBEsol": 3.52, "LDA": 3.56, "HSE06": 4.94}, "lattice_constants_A": {"r²SCAN+rVV10": [3.042, 4.83], "r²SCAN": [3.046, 4.835], "PBEsol": [3.048, 4.839], "LDA": [3.023, 4.803], "HSE06": [3.041, 4.823]}, "what_explains_them_in_r²SCAN+rVV10": {"c_over_a": 1.588, "mean_u": 0.3785, "least_and_most_buckling_of_a_column_A": [0.5, 0.87], "volume_per_cation_site_A3": 19.35, "density_g_per_cm3": 3.286, "by_element": {"Al": {"coordination": 4.0, "bond_A": 1.878, "bader_charge_e": 2.5, "born_charge_11_33_e": [2.55, 2.74], "shift_against_N_pm_per_MV_per_cm": 0.21, "shift_against_N_pm_per_percent_of_strain": 1.01}, "B": {"coordination": 3.5, "bond_A": 1.595, "bader_charge_e": 2.21, "born_charge_11_33_e": [2.31, 2.33], "shift_against_N_pm_per_MV_per_cm": 0.15, "shift_against_N_pm_per_percent_of_strain": 0.22}, "N": {"coordination": 3.4, "bond_A": 1.79, "bader_charge_e": -2.45, "born_charge_11_33_e": [-2.51, -2.67]}}, "largest_shear_stress_that_the_held_shape_leaves_GPa": 1.8, "effective_polar_frequency_11_33_per_cm": [639, 647], "ions'_part_of_the_permittivity_33": {"linear": 5.06, "between fields of ±1 MV/cm": 5.06}, "with_the_ions_clamped": {"e33_C_per_m2": -0.45, "C33_GPa": 521}, "ions'_part_of_e33_C_per_m2": {"linear": 1.99, "between strains of ±0.5%": 2.0}}}}, "changes": {"from": "AlN with B on 16.7% of the cation sites, stress-free", "the wurtzite phase's static permittivity along c": {"r²SCAN+rVV10": -0.5, "r²SCAN": -0.56, "PBEsol": -0.32, "LDA": -0.26, "HSE06": -0.38, "methods_agree_on_the_sign": "yes"}, "the wurtzite phase's e33, in C/m²": {"r²SCAN+rVV10": 0.36, "r²SCAN": 0.39, "PBEsol": 0.27, "LDA": 0.25, "HSE06": 0.3, "methods_agree_on_the_sign": "yes"}, "the wurtzite phase's d33 with its plane clamped, in pm/V": {"r²SCAN+rVV10": 0.83, "r²SCAN": 0.9, "PBEsol": 0.68, "LDA": 0.6, "HSE06": 0.7, "methods_agree_on_the_sign": "yes"}, "the wurtzite phase's thickness coupling kt², in %": {"r²SCAN+rVV10": 2.7, "r²SCAN": 2.8, "PBEsol": 2.2, "LDA": 2.1, "HSE06": 2.3, "methods_agree_on_the_sign": "yes"}, "the wurtzite phase's C33, in GPa": {"r²SCAN+rVV10": 7, "r²SCAN": 9, "PBEsol": 3, "LDA": 2, "HSE06": 3, "methods_agree_on_the_sign": "yes"}}, "r²SCAN+rVV10_structure_of_the_wurtzite_phase": {"cell_A": [[9.125, 0.0, 0.0], [0.0, 10.537, 0.0], [0.0, 0.0, 9.66]], "fractional_positions": {"Al": "0.0157 0.9872 0.9958; 0.1701 0.2427 0.9989; 0.0015 0.1643 0.2491; 0.1713 0.4180 0.2548; 0.0092 0.9919 0.4939; 0.1737 0.2442 0.5003; 0.9999 0.1614 0.7496; 0.1691 0.4145 0.7439; 0.0087 0.5002 0.9983; 0.0032 0.6733 0.2353; 0.1758 0.9103 0.2398; 0.0117 0.5101 0.4982; 0.0122 0.6710 0.7526; 0.1790 0.9181 0.7429; 0.3326 0.1616 0.2426; 0.4952 0.4173 0.2504; 0.4916 0.2467 0.4993; 0.3365 0.1600 0.7537; 0.4986 0.4119 0.7484; 0.3362 0.4933 0.9987; 0.4953 0.7646 0.0023; 0.3307 0.6643 0.2555; 0.4924 0.9211 0.2471; 0.4918 0.7529 0.5023; 0.3306 0.6669 0.7422; 0.5009 0.9236 0.7512; 0.8292 0.2462 0.0010; 0.6631 0.1716 0.2419; 0.8351 0.4183 0.2517; 0.6641 0.0026 0.4997; 0.8336 0.2507 0.5009; 0.6627 0.1637 0.7578; 0.8356 0.4184 0.7491; 0.6684 0.5001 0.0015; 0.6647 0.6685 0.2474; 0.8295 0.9211 0.2313; 0.6607 0.5038 0.5025; 0.8409 0.7539 0.4969; 0.6731 0.6718 0.7545; 0.8370 0.9105 0.7582", "B": "0.1804 0.7095 0.0085; 0.1756 0.7495 0.5018; 0.3360 0.0101 0.0010; 0.4925 0.2459 0.0080; 0.3401 0.9945 0.4999; 0.3294 0.4988 0.5070; 0.6147 0.0276 0.0179; 0.8005 0.7716 0.0144", "N": "0.0063 0.9963 0.1907; 0.1669 0.2512 0.1935; 0.0022 0.1650 0.4428; 0.1877 0.4221 0.4510; 0.0023 0.9941 0.6893; 0.1695 0.2447 0.6936; 0.9956 0.1600 0.9430; 0.1718 0.4091 0.9373; 0.0027 0.5014 0.1940; 0.1745 0.7447 0.1629; 0.0228 0.6833 0.4352; 0.1905 0.9019 0.4415; 0.0027 0.5026 0.6908; 0.1712 0.7523 0.6663; 0.0487 0.6646 0.9419; 0.2045 0.9467 0.9319; 0.3329 0.0010 0.1665; 0.4956 0.2523 0.1744; 0.3329 0.1425 0.4387; 0.4789 0.4245 0.4477; 0.3402 0.0003 0.6641; 0.4997 0.2462 0.6898; 0.3531 0.1641 0.9531; 0.5021 0.3968 0.9456; 0.3334 0.5014 0.1887; 0.4961 0.7529 0.1953; 0.3192 0.6584 0.4525; 0.4846 0.9254 0.4426; 0.3351 0.4993 0.6742; 0.5022 0.7536 0.6987; 0.3295 0.6700 0.9425; 0.4998 0.9429 0.9515; 0.6560 0.0059 0.1679; 0.8344 0.2506 0.1929; 0.6630 0.1708 0.4352; 0.8362 0.4223 0.4457; 0.6727 0.9988 0.6932; 0.8303 0.2484 0.6963; 0.6437 0.1602 0.9576; 0.8361 0.4175 0.9430; 0.6650 0.4998 0.1946; 0.8277 0.7520 0.1698; 0.6664 0.6720 0.4409; 0.8296 0.9196 0.4282; 0.6646 0.5029 0.6978; 0.8404 0.7472 0.6887; 0.6789 0.6827 0.9522; 0.8489 0.8879 0.9489"}}, "run_times": ["one phase's search with PET-MAD, and its r²SCAN+rVV10 relaxations in our DFT code, 2 runs (96 atoms): 260 to 358 s each on 8 vCPUs (AMD EPYC).", "r²SCAN+rVV10 relaxations and responses to fields and strains, for 1 phase, in our DFT code (96 atoms): 503 s on 16 vCPUs (AMD EPYC).", "the phases relaxed again in r²SCAN, in our DFT code, with steps from PET-MAD (96 atoms): 50 s on 8 vCPUs (AMD EPYC).", "r²SCAN relaxations and responses to fields and strains, for 1 phase, in our DFT code (96 atoms): 350 s on 16 vCPUs (AMD EPYC).", "the phases relaxed again in PBEsol, in our DFT code, with steps from PET-MAD (96 atoms): 39 s on 8 vCPUs (AMD EPYC).", "PBEsol relaxations and responses to fields and strains, for 1 phase, in our DFT code (96 atoms): 393 s on 16 vCPUs (AMD EPYC).", "the phases relaxed again in LDA, in our DFT code, with steps from PET-MAD (96 atoms): 43 s on 8 vCPUs (AMD EPYC).", "LDA relaxations and responses to fields and strains, for 1 phase, in our DFT code (96 atoms): 350 s on 16 vCPUs (AMD EPYC).", "HSE06 relaxations and responses to fields and strains, for 1 phase, in our DFT code (96 atoms): 104 s on one H200."]}